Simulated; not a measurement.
{"formula": "TlErSe2", "space_group": "R-3m", "property": "lattice thermal conductivity", "of": {"temperature_K": 300}, "method": {"name": "the phonons' Boltzmann equation with three-phonon, four-phonon and isotope scattering, and wave-like tunnelling between branches, on forces from r²SCAN+rVV10", "program": "Our DFT code, phono3py 4.13 and FourPhonon 1.3, with our own scripts for the force constants", "known_error": "In our test of r²SCAN near 300 K on 44 crystals that are bonded in three dimensions, it lay typically 13% above single crystals' measured values and 50% above polycrystals', and one in ten was off by a factor of 2."}, "notes": ["The crystal is taken as perfectly ordered, and any mixing of its elements on one kind of site, as in a solid solution, would usually lower the conductivity, and greatly if their masses differ widely.", "The conductivity is a mean over directions, for the perfect lattice as it is at 0 K, whether or not that survives to this temperature.", "The force constants were fitted to the forces in 108 randomly displaced supercells, with Born charges found by perturbation theory in our DFT code with r²SCAN.", "The strongest bonds set the cubic forces' share, which says little of a loosely held atom.", "The carriers' medians are weighted by the heat that each mode carries, and that of the free path needn't be the product of the other two. These medians follow whichever modes still carry the heat, so more scattering can raise them.", "Branches are counted from the lowest at each wavevector.", "The phonons' mesh has 3,969 wavevectors, and a listed mode's share of the heat is that of all its equivalent wavevectors together. The modes nearest Γ also stand for the longer waves that the mesh misses, so their shares, and those of the lowest frequencies, depend on the mesh. The four-phonon rates are sampled at random, so the lifetime and share of a mode that is scattered mostly that way can be far off.", "Tunnelling between branches is in the conductivity, and is left out of the shares of the heat and of the medians.", "The 4f levels of Er, which scatter phonons and hold heat in a real crystal, are left out.", "Wavevectors q are in the reciprocal axes of the conventional cell.", "The vibrations are calculated without spin–orbit coupling, which can shift them with such heavy atoms.", "Our tests of these vibrations against measurement had no crystal with a partly filled 4f shell in the core.", "The remaining notes are on the crystal's structure and ground state.", "Er is calculated as trivalent, with its 4f electrons held in the core, so their moment and levels are left out. Its PAW file is pslibrary's, regenerated with an added f projector that was set by agreement with VASP.", "The gap in r²SCAN+rVV10 is typically 20 to 30% too narrow, by our tests.", "With spin–orbit coupling a gap in r²SCAN+rVV10 is usually too narrow, so it needn't be nearer the real one than the gap without.", "The ground state's values with spin–orbit coupling are our DFT code's without it, plus the changes that VASP finds in r²SCAN, since our DFT code can't add it with our PAW files that hold 4f electrons in the core."], "caution": "Some of these results are doubtful; see the notes after them.", "structure": {"cell": {"a": 4.091, "c": 23.101}, "sites": [["Tl", "3a", 0, 0, 0], ["Er", "3b", 0, 0, 0.5], ["Se", "6c", 0, 0, 0.2346]], "relaxed_in": "r²SCAN+rVV10", "starting_structure": "a calculated one from the Materials Project"}, "values": {"conductivity_W_per_m_K": 1.6, "conductivity_by_axis_W_per_m_K": {"a": 1.8, "b": 1.8, "c": 1.3}, "isotopically_pure_conductivity_W_per_m_K": 1.6, "conductivity_in_100_nm_grains_W_per_m_K": 1.2, "conductivity_by_axis_within_one_100_nm_grain_W_per_m_K": {"a": 1.4, "b": 1.4, "c": 0.86}, "frequency_below_which_heat_is_carried_in_100_nm_grains_cm-1": {"50%": 55, "90%": 149}, "percent_of_heat_by_the_lowest_three_branches_in_100_nm_grains": 43, "lattice_thermal_diffusivity_mm2_per_s": 1.1, "isochoric_heat_capacity_MJ_per_m3_K": 1.45, "heat_carriers": {"median_free_path_nm": 10, "median_speed_km_per_s": 1.5, "median_lifetime_ps": 7.4, "percent_of_heat_capacity_that_carries_half_the_heat": 2.3}, "frequency_below_which_heat_is_carried_cm-1": {"50%": 38, "90%": 144}, "percent_of_heat_by_frequency_cm-1": {"0 to 20": 29, "20 to 40": 22, "40 to 60": 14, "60 to 80": 10, "80 to 100": 9, "100 to 120": 1, "120 to 140": 4, "140 to 160": 8, "over 160": 3}, "percent_of_heat_by_branch": {"1": 21, "2": 16, "3": 18, "4": 8, "5": 13, "6": 9, "7 to 12": 15}, "modes_that_carry_the_most_heat": [{"branch": 3, "at": "q = (1/21, 0, 0)", "equivalent_wavevectors": 6, "frequency_cm-1": 15, "speed_km_per_s": 3.3, "lifetime_ps": 62, "percent_of_heat": 4.3}, {"branch": 1, "at": "q = (0, 1/21, 1/3)", "equivalent_wavevectors": 6, "frequency_cm-1": 12, "speed_km_per_s": 1.8, "lifetime_ps": 160, "percent_of_heat": 3.2}, {"branch": 3, "at": "q = (0, 0, 1/3)", "equivalent_wavevectors": 2, "frequency_cm-1": 16, "speed_km_per_s": 3.2, "lifetime_ps": 120, "percent_of_heat": 3.1}, {"branch": 2, "at": "q = (1/21, 0, 1/3)", "equivalent_wavevectors": 6, "frequency_cm-1": 12, "speed_km_per_s": 1.9, "lifetime_ps": 100, "percent_of_heat": 2.3}, {"branch": 2, "at": "q = (1/21, 1/21, 1/3)", "equivalent_wavevectors": 12, "frequency_cm-1": 17, "speed_km_per_s": 2.1, "lifetime_ps": 45, "percent_of_heat": 1.8}, {"branch": 3, "at": "q = (0, 1/21, 1/3)", "equivalent_wavevectors": 6, "frequency_cm-1": 20, "speed_km_per_s": 3.0, "lifetime_ps": 32, "percent_of_heat": 1.7}, {"branch": 1, "at": "q = (1/21, 1/21, 1/3)", "equivalent_wavevectors": 12, "frequency_cm-1": 16, "speed_km_per_s": 1.9, "lifetime_ps": 50, "percent_of_heat": 1.7}, {"branch": 2, "at": "q = (1/21, 0, 0)", "equivalent_wavevectors": 6, "frequency_cm-1": 9, "speed_km_per_s": 2.1, "lifetime_ps": 59, "percent_of_heat": 1.6}], "heat_capacity_weighted_anharmonic_linewidth_percent_of_frequency": 2.5, "cubic_forces_at_classical_thermal_displacements_percent_of_harmonic": 21, "four_phonon_percent_of_heat_carrying_phonons_scattering": 21, "tunnelling_percent_of_conductivity": 4}, "ground_state": {"method": "r²SCAN+rVV10", "program": "our DFT code", "energy_above_hull_meV_per_atom": 0, "magnetic_order_without_4f_moments": "none"}, "notes_on_the_results": {"notes": ["The conductivity would be 33% higher without four-phonon scattering, and unchanged in the relaxation-time approximation.", "Our own correction for the longest sound waves, which phono3py's mesh samples poorly, gives 8% of the conductivity.", "The grains' walls are taken to scatter every phonon. The conductivity in grains includes 0.07 W/(m K) of tunnelling, which was calculated again with the walls' scattering added to the modes' widths. The values by axis within one grain include tunnelling.", "Tunnelling isn't calculated again for the mean values without four-phonon scattering and with one isotope of each element, but is held at 0.07 W/(m K).", "By the fitted force constants, the lowest optical mode at Γ is 43 cm⁻¹, moving the atoms mostly perpendicular to c, with 61% of its kinetic energy on Tl, 25% on Er and 14% on Se; and the lowest mode of the waves that double the cell, at q = (0, 0, 3/2), is 33 cm⁻¹, moving the atoms mostly perpendicular to c, with 99% of its kinetic energy on Tl. Under 40 cm⁻¹ the fit can be off by tens of cm⁻¹, and can hide a weak instability. A mode can be low because its atoms are heavy, so these shares needn't show which atom is held most loosely.", "A separate calculation of its harmonic spectrum, by frozen waves, found no imaginary mode at its own wavevectors.", "The remaining notes are on the crystal's structure and ground state.", "The ground state's band edges weren't searched for again with spin–orbit coupling, so its gap with that may be too wide."]}, "run_times": {"this_property": ["Drawing of randomly displaced supercells: 1 s on 4 vCPUs (Intel Xeon).", "Our DFT code, r²SCAN+rVV10 single point, 46 runs: from 8 s (32 atoms, 2×2×2 k-mesh) to 30 s (32 atoms, 24 k-points) on 16 vCPUs (AMD EPYC), summing to 11 min.", "Our DFT code, r²SCAN+rVV10 single point, 66 runs: from 8 s (16 atoms, 2×2×2 k-mesh) to 23 s (28 atoms, 2×2×2 k-mesh) on 4 vCPUs (AMD EPYC), summing to 16 min.", "Our DFT code, r²SCAN DFPT permittivity and Born charges with their ground state (4 atoms, 196 k-points, 256-point k-mesh for the field's response in a reduced basis, 2,376-point k-mesh for the sum of the electric susceptibility): 2.6 min on 4 vCPUs (AMD EPYC).", "phono3py and FourPhonon, phonon Boltzmann transport with three-phonon scattering and randomly sampled four-phonon processes, after a fit of force constants to given forces (4 atoms, 3,969 three-phonon q-points): 3.0 min on 16 vCPUs (AMD EPYC).", "Together these used 5.0 vCPU-hours."]}}